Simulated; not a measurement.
{"formula": "C14H28CoN2O12", "space_group": "P-1", "property": "electric field gradients and quadrupole couplings", "method": {"name": "r²SCAN+U+rVV10 (U = 2.3 eV on Co)", "program": "dft", "known_error": "In our tests on 74 crystals, none a known magnet or with a U, 83 quadrupole couplings lay typically 10% from the measured ones, but small ones can be far off, and in four salts with nearly degenerate d orbitals Fe's Mössbauer splittings were mostly 1.6 to 3 times too large."}, "notes": ["The gradients are for atoms at rest. Vzz is the tensor's principal value of largest size. A coupling is the size of eQVzz/h, for the isotope's tabulated quadrupole moment Q (Stone, IAEA, INDC(NDS)-0833, 2021). A site's number counts its element's sites in the structure's order.", "The gradients are those of the magnetic state, whose order, uneven filling of the orbitals or slight distortion can give a site a gradient or an asymmetry that the structure's symmetry forbids. Where it makes a site's atoms differ, the largest is given. An NQR line leaves out the hyperfine field of that order, which would split it.", "Our tests had no ²H, and no ¹⁴N in a molecule. Where water or a CH₃, NH₃ or NH₄ group turns, a measured coupling is an average, and can be far smaller.", "The remaining notes are on the crystal's structure and ground state.", "In our tests on oxides, the gap in r²SCAN with a U missed measured ones by 0.5 eV on average, and was about as often too wide as too narrow.", "r²SCAN+U+rVV10 can choose the wrong magnetic order, or give one to a crystal that really has none."], "caution": "Some of these results are doubtful; see the notes after them.", "structure": {"cell": {"a": 6.863, "b": 7.685, "c": 9.737, "alpha": 79.44, "beta": 87.6, "gamma": 71.03}, "sites": [["N", "2i", 0.0417, 0.8069, 0.1898], ["H", "2i", 0.0631, -0.0206, 0.6969], ["H", "2i", 0.094, 0.1806, 0.4775], ["H", "2i", 0.114, 0.3525, 0.3026], ["H", "2i", 0.1375, 0.5759, 0.0937], ["H", "2i", 0.2422, 0.1934, 0.0178], ["H", "2i", 0.2464, 0.0865, 0.1718], ["H", "2i", 0.303, 0.7646, 0.868], ["H", "2i", 0.3974, 0.8112, 0.9999], ["H", "2i", 0.3595, 0.4049, 0.5873], ["H", "2i", 0.3726, 0.3854, 0.8407], ["H", "2i", 0.4158, 0.902, 0.4046], ["H", "2i", 0.3906, 0.6228, 0.3652], ["H", "2i", 0.4373, 0.176, 0.8134], ["H", "2i", 0.5082, 0.0548, 0.334], ["Co", "1a", 0, 0, 0], ["C", "2i", 0.0097, 0.5637, 0.4353], ["C", "2i", 0.0209, 0.1292, 0.6916], ["C", "2i", 0.0385, 0.2441, 0.5682], ["C", "2i", 0.0755, 0.4982, 0.3107], ["C", "2i", 0.0892, 0.6231, 0.1919], ["C", "2i", 0.3991, 0.6425, 0.6492], ["C", "2i", 0.4745, 0.4765, 0.5756], ["O", "2i", 0.1539, 0.1554, 0.0919], ["O", "2i", 0.2832, 0.8582, 0.9307], ["O", "2i", 0.3423, 0.6085, 0.7739], ["O", "2i", 0.3978, 0.8016, 0.5868], ["O", "2i", 0.3986, 0.2528, 0.8865], ["O", "2i", 0.4331, 0.9729, 0.3128]], "relaxed_in": "r²SCAN+U+rVV10 (U = 2.3 eV on Co)", "starting_structure": "a measured one from the Crystallography Open Database"}, "values": {"sites": {"N": {"Vzz_1e21_V_per_m2": -7.58, "asymmetry": 0.23, "isotope": "14N", "quadrupole_coupling_size_MHz": 3.75, "highest_NQR_line_MHz": 3.03}, "H1": {"Vzz_1e21_V_per_m2": 2.79, "asymmetry": 0.08, "isotope": "2H", "quadrupole_coupling_size_MHz": 0.193, "highest_NQR_line_MHz": 0.148}, "H2": {"Vzz_1e21_V_per_m2": 2.88, "asymmetry": 0.07, "isotope": "2H", "quadrupole_coupling_size_MHz": 0.199, "highest_NQR_line_MHz": 0.153}, "H3": {"Vzz_1e21_V_per_m2": 2.88, "asymmetry": 0.08, "isotope": "2H", "quadrupole_coupling_size_MHz": 0.199, "highest_NQR_line_MHz": 0.153}, "H4": {"Vzz_1e21_V_per_m2": 2.78, "asymmetry": 0.07, "isotope": "2H", "quadrupole_coupling_size_MHz": 0.192, "highest_NQR_line_MHz": 0.148}, "H5": {"Vzz_1e21_V_per_m2": 3.13, "asymmetry": 0.13, "isotope": "2H", "quadrupole_coupling_size_MHz": 0.216, "highest_NQR_line_MHz": 0.169}, "H6": {"Vzz_1e21_V_per_m2": 3.39, "asymmetry": 0.12, "isotope": "2H", "quadrupole_coupling_size_MHz": 0.234, "highest_NQR_line_MHz": 0.183}, "H7": {"Vzz_1e21_V_per_m2": 2.64, "asymmetry": 0.15, "isotope": "2H", "quadrupole_coupling_size_MHz": 0.182, "highest_NQR_line_MHz": 0.143}, "H8": {"Vzz_1e21_V_per_m2": 3.15, "asymmetry": 0.13, "isotope": "2H", "quadrupole_coupling_size_MHz": 0.218, "highest_NQR_line_MHz": 0.171}, "H9": {"Vzz_1e21_V_per_m2": 2.77, "asymmetry": 0.03, "isotope": "2H", "quadrupole_coupling_size_MHz": 0.192, "highest_NQR_line_MHz": 0.145}, "H10": {"Vzz_1e21_V_per_m2": 2.82, "asymmetry": 0.16, "isotope": "2H", "quadrupole_coupling_size_MHz": 0.195, "highest_NQR_line_MHz": 0.154}, "H11": {"Vzz_1e21_V_per_m2": 3.36, "asymmetry": 0.12, "isotope": "2H", "quadrupole_coupling_size_MHz": 0.232, "highest_NQR_line_MHz": 0.181}, "H12": {"Vzz_1e21_V_per_m2": 2.75, "asymmetry": 0.03, "isotope": "2H", "quadrupole_coupling_size_MHz": 0.19, "highest_NQR_line_MHz": 0.144}, "H13": {"Vzz_1e21_V_per_m2": 3.42, "asymmetry": 0.12, "isotope": "2H", "quadrupole_coupling_size_MHz": 0.236, "highest_NQR_line_MHz": 0.184}, "H14": {"Vzz_1e21_V_per_m2": 3.24, "asymmetry": 0.13, "isotope": "2H", "quadrupole_coupling_size_MHz": 0.224, "highest_NQR_line_MHz": 0.175}, "Co": {"Vzz_1e21_V_per_m2": -12.5, "asymmetry": 0.22, "Vzz_axis": "at 89° to its shortest bond (to O)", "isotope": "59Co", "quadrupole_coupling_size_MHz": 127, "highest_NQR_line_MHz": 27.0}, "C1": {"Vzz_1e21_V_per_m2": 3.22, "asymmetry": 0.36}, "C2": {"Vzz_1e21_V_per_m2": 3.2, "asymmetry": 0.74}, "C3": {"Vzz_1e21_V_per_m2": 2.86, "asymmetry": 0.12}, "C4": {"Vzz_1e21_V_per_m2": 2.92, "asymmetry": 0.11}, "C5": {"Vzz_1e21_V_per_m2": 3.09, "asymmetry": 0.74}, "C6": {"Vzz_1e21_V_per_m2": 4.09, "asymmetry": 0.37}, "C7": {"Vzz_1e21_V_per_m2": 0.46, "asymmetry": 0.63}, "O1": {"Vzz_1e21_V_per_m2": -12.5, "asymmetry": 0.8, "isotope": "17O", "quadrupole_coupling_size_MHz": 7.71, "highest_NQR_line_MHz": 2.11}, "O2": {"Vzz_1e21_V_per_m2": -12.1, "asymmetry": 0.7, "isotope": "17O", "quadrupole_coupling_size_MHz": 7.47, "highest_NQR_line_MHz": 2.08}, "O3": {"Vzz_1e21_V_per_m2": -10.9, "asymmetry": 0.81, "isotope": "17O", "quadrupole_coupling_size_MHz": 6.74, "highest_NQR_line_MHz": 1.84}, "O4": {"Vzz_1e21_V_per_m2": -13.0, "asymmetry": 0.51, "isotope": "17O", "quadrupole_coupling_size_MHz": 8.04, "highest_NQR_line_MHz": 2.3}, "O5": {"Vzz_1e21_V_per_m2": -12.1, "asymmetry": 0.85, "isotope": "17O", "quadrupole_coupling_size_MHz": 7.51, "highest_NQR_line_MHz": 2.04}, "O6": {"Vzz_1e21_V_per_m2": -12.6, "asymmetry": 0.8, "isotope": "17O", "quadrupole_coupling_size_MHz": 7.79, "highest_NQR_line_MHz": 2.13}}}, "ground_state": {"method": "r²SCAN+U+rVV10", "program": "dft", "energy_above_hull_meV_per_atom": 94, "magnetic_order": "ferromagnetic", "kind_of_order_is_decided_in_this_method": false}, "notes_on_the_results": {"notes": ["By Löwdin's projections, Co's d orbitals hold 7.22 electrons, and dxy + dx²−y² − (dxz + dyz)/2 − dz² is −0.45, with z along the axis of Vzz. These counts move charge from anions to cations, so they compare only between sites with like neighbours, and to about 0.03 electron. A positive imbalance makes Vzz more positive, but uneven p orbitals, which aren't counted, often outweigh it.", "Where the asymmetry is near 1, Vzz's sign and axis say little.", "The remaining notes are on the crystal's structure and ground state.", "Its volume ends 7% smaller than in the measured structure from which it began. The calculation leaves out thermal and zero-point expansion.", "The lowest calculated mixture of competing phases rests on the fitted energy of Co, with which that metal's compounds are usually off by 0.1 eV for each of its atoms, and seldom by over 0.3. Alloys and other metal-rich compounds of Co are left out in r²SCAN+U+rVV10, and one of them might lower the mixture.", "The magnetic order is undecided, since the lowest states are too close to rank with confidence.", "The electrons with a U may settle in several states, and this is the lowest that a search found in this cell."]}, "run_times": {"this_property": ["r²SCAN+U+rVV10 single point with electric field gradients (57 atoms, 96 k-points, spin-polarised): 94 s on 16 vCPUs (AMD EPYC).", "r²SCAN+U+rVV10 single point (57 atoms, 96 k-points, spin-polarised): 2.2 min on 16 vCPUs (AMD EPYC).", "Together these used 60 vCPU-minutes."]}}